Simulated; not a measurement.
{"formula": "RbAgOsCl6", "space_group": "P1", "property": "Mössbauer parameters", "of": {"nucleus": "189Os"}, "method": {"name": "r²SCAN+rVV10", "program": "dft", "known_error": "In our tests its isomer shifts missed 5 measured ones by 0.18 mm/s on average, of a range of 5.3."}, "notes": ["The parameters are for atoms at rest. They are calculated with harder PAW data than usual. Velocities are for the γ ray of 36.2 keV. The coupling is eQVzz, for the ground level's tabulated quadrupole moment Q of +860 mb (Stone, IAEA, INDC(NDS)-0833, 2021). A site's number counts its element's sites in the structure's order.", "The hyperfine field rests on the calculated magnetic order, leaves out its orbital and dipolar parts, which can be as large, and isn't given as a value. It has hardly been tested at this nucleus, and may be several times off.", "The isomer shift is against a source of ¹⁸⁹Ir, from the density at the nucleus by a straight line that is fitted to the measured shifts of 5 sites. So few sites, none of them in an alloy, make the known error itself unsure, and three of them are complex ions, which we calculated in salts of our own choice. We haven't compared this nucleus's calculated couplings with measured ones.", "Spin–orbit coupling is left out, which can move the gradients at and beside Os. In our tests it moved some heavy elements' by next to nothing, and Bi's in Bi₂Se₃ by over half.", "The gradients are those of the magnetic state, whose order, uneven filling of the orbitals or slight distortion can give a site a gradient or an asymmetry that the structure's symmetry forbids.", "The gradient at Os depends on how its open d shell is filled, which spin–orbit coupling, left out here, can change. In our tests on four salts of Fe with nearly degenerate d orbitals, the splittings were mostly 1.6 to 3 times too large.", "The remaining notes are on the crystal's structure and ground state.", "The ground state's band edges weren't searched for again with spin–orbit coupling, so its gap with that may be too wide. The ground state's two gaps alone don't show whether spin–orbit coupling has inverted the bands.", "Without a U, the gap in r²SCAN+rVV10 of a compound with moments on an open d shell can be several times too narrow.", "The magnetic orders were compared without spin–orbit coupling, which is strong on Os, and can change which is lowest.", "r²SCAN+rVV10 can choose the wrong magnetic order, or give one to a crystal that really has none."], "caution": "The crystal's structure or ground state is in some doubt; see the notes after the results.", "values": {"sites": {"Os1": {"isomer_shift_mm_per_s": 1.0, "contact_hyperfine_field_T": null}, "Os2": {"isomer_shift_mm_per_s": 1.01, "contact_hyperfine_field_T": null}, "Os3": {"isomer_shift_mm_per_s": 1.03, "contact_hyperfine_field_T": null}, "Os4": {"isomer_shift_mm_per_s": 1.02, "contact_hyperfine_field_T": null}}, "mean_isomer_shift_mm_per_s": 1.02}, "structure": {"cell": {"a": 6.737, "b": 8.533, "c": 17.745, "alpha": 93.03, "beta": 93.21, "gamma": 107.56}, "sites": [["Rb", "1a", 0, 0, 0], ["Rb", "1a", 0.0836, 0.5466, 0.7781], ["Rb", "1a", 0.2434, 0.9219, 0.4721], ["Rb", "1a", 0.5377, 0.5855, 0.2642], ["Ag", "1a", 0.3619, 0.9718, 0.1983], ["Ag", "1a", 0.5729, 0.355, 0.9684], ["Ag", "1a", 0.9055, 0.9022, 0.6882], ["Ag", "1a", 0.9748, 0.3901, 0.5036], ["Os", "1a", 0.1634, 0.5554, 0.0181], ["Os", "1a", 0.4864, 0.0778, 0.7672], ["Os", "1a", 0.5781, 0.5769, 0.5236], ["Os", "1a", 0.8923, 0.0871, 0.2813], ["Cl", "1a", 0.0015, 0.8547, 0.2936], ["Cl", "1a", 0.0443, 0.1809, 0.404], ["Cl", "1a", 0.1047, 0.729, 0.1175], ["Cl", "1a", 0.1686, 0.9694, 0.8226], ["Cl", "1a", 0.2014, 0.3683, 0.9228], ["Cl", "1a", 0.2097, 0.2078, 0.2249], ["Cl", "1a", 0.2939, 0.0089, 0.6501], ["Cl", "1a", 0.3003, 0.5079, 0.6016], ["Cl", "1a", 0.3361, 0.5752, 0.4237], ["Cl", "1a", 0.4007, 0.7734, 0.9711], ["Cl", "1a", 0.4341, 0.4924, 0.0863], ["Cl", "1a", 0.4606, 0.3384, 0.7702], ["Cl", "1a", 0.5431, 0.8202, 0.7644], ["Cl", "1a", 0.5503, 0.2982, 0.5032], ["Cl", "1a", 0.5748, 0.9629, 0.333], ["Cl", "1a", 0.6547, 0.8591, 0.5473], ["Cl", "1a", 0.6717, 0.1377, 0.8876], ["Cl", "1a", 0.729, 0.9711, 0.1609], ["Cl", "1a", 0.8022, 0.1779, 0.7076], ["Cl", "1a", 0.8089, 0.3237, 0.2669], ["Cl", "1a", 0.8267, 0.5913, 0.6249], ["Cl", "1a", 0.8333, 0.6198, 0.4361], ["Cl", "1a", 0.8939, 0.6132, 0.9419], ["Cl", "1a", 0.913, 0.3427, 0.0672]], "relaxed_in": "r²SCAN+rVV10", "starting_structure": "a calculated one from the Alexandria database"}, "ground_state": {"method": "r²SCAN+rVV10", "program": "dft", "energy_above_hull_meV_per_atom": 60, "magnetic_order": "ferrimagnetic"}, "notes_on_the_results": {"notes": ["At Os1 the calculation gives a contact hyperfine field of size 57.5 T.", "At Os2 the calculation gives a contact hyperfine field of size 59.0 T.", "At Os3 the calculation gives a contact hyperfine field of size 56.1 T.", "At Os4 the calculation gives a contact hyperfine field of size 58.2 T.", "By Löwdin's projections, Os2's d orbitals hold 6.35 electrons, and dxy + dx²−y² − (dxz + dyz)/2 − dz² is +0.59, with z along the axis of Vzz; Os3's d orbitals hold 6.38 electrons, and dxy + dx²−y² − (dxz + dyz)/2 − dz² is +0.57, with z along the axis of Vzz; Os4's d orbitals hold 6.37 electrons, and dxy + dx²−y² − (dxz + dyz)/2 − dz² is +0.59, with z along the axis of Vzz. These counts move charge from anions to cations, so they compare only between sites with like neighbours, and to about 0.03 electron. A positive imbalance makes Vzz more positive, but uneven p orbitals, which aren't counted, often outweigh it.", "The remaining notes are on the crystal's structure and ground state.", "The crystal's relaxation began in space group P312 with 9 atoms in the primitive cell, and didn't keep that symmetry.", "Its opposed Os moments are equal, as in an antiferromagnet, and it counts as ferrimagnetic only because no symmetry relates their sites."]}, "run_times": {"this_property": ["r²SCAN+rVV10 single point with electric field gradients (36 atoms, 48 k-points, spin-polarised, 800 eV cutoff): 82 min on 16 vCPUs (Intel Xeon).", "r²SCAN+rVV10 single point (36 atoms, 48 k-points, spin-polarised): 10 min on 16 vCPUs (Intel Xeon).", "Together these used 25 vCPU-hours."]}}